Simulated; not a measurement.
{"formula": "BeO", "space_group": "P6_3mc", "property": "a dopant's or impurity's charge states, levels and formation energy", "of": {"defect": "N on O's site"}, "series": ["Guests on O's site in BeO (P6_3mc)", "N on O's site in different crystals"], "results": {"r²SCAN": {"method": {"name": "r²SCAN supercell at one k-point, searched from several starting structures in PBEsol, corrected for its size, and set against HSE06's band edges, with the energies of the states that are stable or nearly so from a larger supercell of 224 atoms", "program": "VASP 6.6.1 for the supercells and the alignment of the band edges, and our DFT code for the host's permittivities, gap in HSE06 and competing phases, with our own scripts for the search, the relaxations and the size correction", "known_error": "As it's run here, 23 levels of single acceptors were 0.20 eV from measured ones on average, or 48% of their mean depth, and mostly too deep. It gave no value for 1 more, which may be the harder ones. The tests of the method as it's run here weren't blind: the calculation, and our rules for which values count, were refined after results on those cases had been seen, though nothing was fitted to them. With earlier builds and no larger supercell, a blind test missed our pass mark on 15 acceptors, whose depths were 0.20 eV from measured ones on average (75% of the mean depth), and mostly too large. Formation energies were checked only for 8 interstitial 3d metals in Si, and were 0.43 eV (16%) from measured ones on average, and mostly too low.", "formation_energies": "They are VASP's, all raised by 0.04 eV, which is our DFT code's difference from it on single points at a charge of −1, each with its own elements. That is because VASP's PAW files here are lighter."}, "values": {"host_band_gap_in_HSE06_eV": 9.56, "stable_charges": [4, 3, 2, 1, 0, -1], "transition_levels": [{"charges": "+4/+3", "above_valence_band_eV": 0.09, "below_conduction_band_eV": 9.48}, {"charges": "+3/+2", "above_valence_band_eV": 0.49, "below_conduction_band_eV": 9.08}, {"charges": "+2/+1", "above_valence_band_eV": 0.86, "below_conduction_band_eV": 8.7}, {"charges": "+1/0", "above_valence_band_eV": 1.43, "below_conduction_band_eV": 8.13}, {"charges": "0/-1", "above_valence_band_eV": 2.84, "below_conduction_band_eV": 6.72}], "formation_energy_with_fermi_level_at_valence_band_top_eV": {"+5": 0.05, "+4": -0.12, "+3": -0.03, "+2": 0.46, "+1": 1.33, "0": 2.76, "-1": 5.6}, "formation_energy_with_fermi_level_in_mid_gap_eV": 0.82, "growth_for_these_energies": {"favours_the_defect": "most", "chemical_potentials_from_elements_at_0_K_eV": {"N": -1.03, "O": -4.62}, "in_equilibrium_with": ["N₂ gas at 1000 K and 1 bar", "solid Be₃N₂ from the Materials Project"]}, "unpaired_electrons": {"+4": 1, "+3": 2, "+2": 1, "+1": 2, "0": 1, "-1": 0}}, "bader_charges": {"method": "Bader's partition of r²SCAN's density in our DFT code, on VASP's structures and spins, in units of e. They are usually much smaller than formal charges.", "by_the_cell's_charge": {"+4": {"guest": 0.06, "atom_that_it_replaces": -1.76, "nearest_neighbours": [{"element": "O", "count": 2, "mean_charge": -0.97, "in_the_perfect_crystal": -1.76}]}, "+3": {"guest": -0.21, "atom_that_it_replaces": -1.76, "nearest_neighbours": [{"element": "O", "count": 1, "mean_charge": -0.87, "in_the_perfect_crystal": -1.76}]}, "+2": {"guest": -0.76, "atom_that_it_replaces": -1.76, "nearest_neighbours": [{"element": "Be", "count": 2, "mean_charge": 1.75, "in_the_perfect_crystal": 1.76}, {"element": "O", "count": 1, "mean_charge": -1.07, "in_the_perfect_crystal": -1.76}]}, "+1": {"guest": -1.13, "atom_that_it_replaces": -1.76, "nearest_neighbours": [{"element": "Be", "count": 4, "mean_charge": 1.75, "in_the_perfect_crystal": 1.76}]}, "0": {"guest": -1.81, "atom_that_it_replaces": -1.76, "nearest_neighbours": [{"element": "Be", "count": 4, "mean_charge": 1.75, "in_the_perfect_crystal": 1.76}]}, "−1": {"guest": -2.5, "atom_that_it_replaces": -1.76, "nearest_neighbours": [{"element": "Be", "count": 4, "mean_charge": 1.74, "in_the_perfect_crystal": 1.76}]}}}, "second_code": {"method": "Our DFT code repeated the stable states in r²SCAN as single points on VASP's structures and spins, with its own PAW files and its own energies of the elements. It then searched each for a lower electronic state, with the spin free and the atoms held. The structures, the band edges, any change in a larger supercell and any hydrogen-like estimate are taken from the first calculation, so those aren't checked.", "levels_above_valence_band": {"(+4/+3)": {"VASP_eV": 0.09, "dft_eV": 0.11, "difference_as_percent_of_the_gap": 0.2}, "(+3/+2)": {"VASP_eV": 0.49, "dft_eV": 0.52, "difference_as_percent_of_the_gap": 0.3}, "(+2/+1)": {"VASP_eV": 0.86, "dft_eV": 0.87, "difference_as_percent_of_the_gap": 0.0}, "(+1/0)": {"VASP_eV": 1.43, "dft_eV": 1.42, "difference_as_percent_of_the_gap": -0.1}, "(0/−1)": {"VASP_eV": 2.84, "dft_eV": 2.85, "difference_as_percent_of_the_gap": 0.0}}, "formation_energy_from_the_elements_in_mid_gap": {"VASP_eV": 4.37, "dft_eV": 4.41, "difference_as_percent": 0.8}, "search_by_charge": {"+4": "It found no state more than 0.05 eV lower.", "+3": "It found no state more than 0.05 eV lower.", "+2": "It found no state more than 0.05 eV lower.", "+1": "It found no state more than 0.05 eV lower.", "0": "It found no state more than 0.05 eV lower.", "−1": "It found no state more than 0.05 eV lower."}}, "g0w0": {"method": "Our DFT code ran G₀W₀ from r²SCAN, without spin–orbit coupling, on the host's own cell, with a k-mesh of 5×5×3, and on the defect's closed shells, with the supercell's 104 sites and one k-point. A closed shell's quasiparticle gives the level with the atoms held, and our own code corrects that for the cell's size, taking its charge as a point. VASP's energy of the relaxation that follows is added where an electron leaves, and subtracted where one arrives. A level that takes several electrons at once is the mean of its steps. These levels weren't converged in the cell's size or checked against measurements, and a d or f level can depend strongly on the functional from which G₀W₀ starts.", "host's_gap_eV": 11.27, "levels": {"(0/−1)": {"r²SCAN's_level_as_percent_of_HSE06's_gap": 30, "G₀W₀'s_level_above_its_valence_band_eV": 3.49, "as_percent_of_its_gap": 31, "steps": [{"from_charge": -1, "to_charge": 0, "G₀W₀'s_level_with_the_atoms_held_eV": 2.21, "change_in_a_larger_supercell_eV": -0.02}]}}}}, "HSE06": {"method": {"name": "HSE06 supercell at one k-point, with the atoms relaxed from where r²SCAN left them after a search in PBEsol, and corrected for its size, with r²SCAN's changes of energy in a larger supercell of 224 atoms", "program": "Our DFT code, after the semilocal runs in VASP 6.6.1, with our own scripts for the search, the relaxations and the size correction", "known_error": "As it's run here, 22 levels of single acceptors were 0.12 eV from measured ones on average, or 29% of their mean depth. It gave no value for 2 more, which may be the harder ones. The tests of the method as it's run here weren't blind: the calculation, and our rules for which values count, were refined after results on those cases had been seen, though nothing was fitted to them."}, "values": {"host_band_gap_eV": 9.56, "stable_charges": [4, 3, 2, 1, 0, -1], "transition_levels": [{"charges": "+4/+3", "above_valence_band_eV": 0.21, "below_conduction_band_eV": 9.35}, {"charges": "+3/+2", "above_valence_band_eV": 0.46, "below_conduction_band_eV": 9.1}, {"charges": "+2/+1", "above_valence_band_eV": 1.05, "below_conduction_band_eV": 8.52}, {"charges": "+1/0", "above_valence_band_eV": 1.27, "below_conduction_band_eV": 8.29}, {"charges": "0/-1", "above_valence_band_eV": 2.68, "below_conduction_band_eV": 6.88}], "capture_of_a_carrier": {"charge_before": 0, "captures": "electron", "zero_phonon_line_eV": 6.88, "relaxation_energy_eV": 1.71, "mean_phonon_energy_meV": 104, "huang_rhys_factor": 16.3, "classical_barrier_to_nonradiative_capture_eV": 3.93, "emission_peak_if_radiative_eV": 5.18, "emission_width_at_300_K_eV": 1.01}}}, "DD-RSH-CAM": {"method": {"name": "DD-RSH-CAM supercell at one k-point, with the atoms relaxed from where r²SCAN left them after a search in PBEsol, and corrected for its size, with r²SCAN's changes of energy in a larger supercell of 224 atoms", "program": "Our DFT code, after the semilocal runs in VASP 6.6.1, with our own scripts for the search, the relaxations and the size correction", "known_error": "As it's run here, 20 levels of single acceptors were 0.53 eV from measured ones on average, or 122% of their mean depth, and mostly too deep. We count that as a miss. It gave no value for 4 more, which may be the harder ones. The tests of the method as it's run here weren't blind: the calculation, and our rules for which values count, were refined after results on those cases had been seen, though nothing was fitted to them."}, "values": {"host_band_gap_eV": 11.66, "stable_charges": [5, 4, 3, 2, 1, 0, -1], "further_charges_may_be_stable": true, "transition_levels": [{"charges": "+5/+4", "above_valence_band_eV": 1.15, "below_conduction_band_eV": 10.51}, {"charges": "+4/+3", "above_valence_band_eV": 1.56, "below_conduction_band_eV": 10.1}, {"charges": "+3/+2", "above_valence_band_eV": 1.99, "below_conduction_band_eV": 9.67}, {"charges": "+2/+1", "above_valence_band_eV": 2.51, "below_conduction_band_eV": 9.15}, {"charges": "+1/0", "above_valence_band_eV": 2.82, "below_conduction_band_eV": 8.84}, {"charges": "0/-1", "above_valence_band_eV": 4.23, "below_conduction_band_eV": 7.43}], "capture_of_a_carrier": {"charge_before": 0, "captures": "electron", "zero_phonon_line_eV": 7.43, "relaxation_energy_eV": 1.87, "mean_phonon_energy_meV": 102, "huang_rhys_factor": 18.4, "classical_barrier_to_nonradiative_capture_eV": 4.15, "emission_peak_if_radiative_eV": 5.57, "emission_width_at_300_K_eV": 1.05}}}}, "formation_energy_from_the_elements_in_mid_gap": {"about": "The guest comes from its element at 0 K, and any atom that it replaces returns to its own, so no compound limits their chemical potentials. The Fermi level is in the middle of HSE06's gap, and each method has its own lowest charge there. The elements have r²SCAN's structures and magnetic orders in each method, but for weak moments and moves worth under 0.05 eV, and any change that r²SCAN found in a larger supercell is added in each. Unless it's noted otherwise, the r²SCAN and rev-vdW-DF2 values are VASP's, shifted by our DFT code's difference from it on single points in r²SCAN. The HSE06 value comes from the same code and supercells as its levels, with no dispersion forces. The rev-vdW-DF2 value comes from single points in VASP on r²SCAN's structures and spins, at each charge within 0.5 eV of the lowest in r²SCAN. HSE06's and rev-vdW-DF2's formation energies haven't been checked against measurements.", "r²SCAN": {"program": "VASP, shifted towards our DFT code", "charge": -1, "energy_eV": 4.41}, "HSE06": {"program": "our DFT code", "charge": -1, "energy_eV": 4.27, "by_charge_with_fermi_level_at_valence_band_top_eV": {"+4": 3.38, "+3": 3.59, "+2": 4.05, "+1": 5.1, "0": 6.37, "−1": 9.05}}, "rev-vdW-DF2": {"program": "VASP, shifted towards our DFT code", "charge": -1, "energy_eV": 4.33}, "agreement": {"on_the_sign": "they agree", "spread_eV": 0.14, "spread_as_percent_of_the_mean_size": 3}}, "explaining_quantities": {"about": "These are for the first supercell, and the charges that came out stable, except those whose energy is only an estimate. Each functional relaxes from the last one's structure, and stops once it's predicted to gain under 8 meV more (16 in r²SCAN, after its first step), so distances may be a few hundredths of an Å off its own minimum, or still the last one's. One k-point can split bonds that should be equal, by as much as 6% for a soft centre in a narrow gap, and so a splitting of that size doesn't show a real distortion. A guest's move off its site may be false too. Orbitals are Kohn–Sham ones at the supercell's one k-point, which misses the band edges, and count from that functional's own valence-band top with no correction for the cell's charge, so they aren't transition levels. The nearest atoms needn't all be bonded.", "host_band_edges_on_r²SCAN's_structure_with_the_mean_potentials_aligned": {"r²SCAN": {"valence_band_top_eV": 0.0, "conduction_band_bottom_eV": 8.57}, "HSE06": {"valence_band_top_eV": -0.89, "conduction_band_bottom_eV": 8.67}}, "host_static_permittivity_in_r²SCAN_principal_values": [6.7, 6.7, 7.5], "r²SCAN": {"moments_and_shares": "within VASP's atomic spheres", "nearest_atoms_of_the_replaced_atom_Å": {"Be": [1.64, 1.64, 1.64, 1.65]}, "by_charge": {"+4": {"nearest_atoms_Å": {"O": [1.44], "Be": [1.66, 2.36]}, "guest_off_its_site_Å": 1.6, "largest_move_of_a_host_atom_Å": 1.06, "the_cell's_moment_μB": 1, "moment_on_the_guest_μB": 0.49, "highest_filled_orbital": {"eV": -0.19, "percent_on_the_guest": 33}, "lowest_empty_orbital": {"eV": 1.95, "percent_on_the_guest": 53}}, "+3": {"nearest_atoms_Å": {"Be": [1.71, 2.16, 2.34]}, "guest_off_its_site_Å": 1.21, "largest_move_of_a_host_atom_Å": 0.94, "the_cell's_moment_μB": 2, "moment_on_the_guest_μB": 1.0, "highest_filled_orbital": {"eV": 0.04, "percent_on_the_guest": 40}, "lowest_empty_orbital": {"eV": 2.08, "percent_on_the_guest": 51}}, "+2": {"nearest_atoms_Å": {"O": [1.48], "Be": [1.66, 1.67, 2.35]}, "guest_off_its_site_Å": 0.66, "largest_move_of_a_host_atom_Å": 0.57, "the_cell's_moment_μB": 1, "moment_on_the_guest_μB": 0.57, "highest_filled_orbital": {"eV": -0.07, "percent_on_the_guest": 34}, "lowest_empty_orbital": {"eV": 2.69, "percent_on_the_guest": 66}}, "+1": {"nearest_atoms_Å": {"Be": [1.7, 1.74, 1.97, 1.99]}, "guest_off_its_site_Å": 0.18, "largest_move_of_a_host_atom_Å": 0.24, "the_cell's_moment_μB": 2, "moment_on_the_guest_μB": 1.05, "highest_filled_orbital": {"eV": -0.08, "percent_on_the_guest": 33}, "lowest_empty_orbital": {"eV": 1.55, "percent_on_the_guest": 57}}, "0": {"no_atom_moved_in_this_functional": true, "nearest_atoms_Å": {"Be": [1.64, 1.64, 1.65, 1.86]}, "guest_off_its_site_Å": 0.12, "largest_move_of_a_host_atom_Å": 0.09, "the_cell's_moment_μB": 1, "moment_on_the_guest_μB": 0.5, "highest_filled_orbital": {"eV": 0.53, "percent_on_the_guest": 42}, "lowest_empty_orbital": {"eV": 2.24, "percent_on_the_guest": 57}}, "-1": {"no_atom_moved_in_this_functional": true, "nearest_atoms_Å": {"Be": [1.59, 1.6, 1.6, 1.61]}, "guest_off_its_site_Å": 0.02, "largest_move_of_a_host_atom_Å": 0.06, "the_cell's_moment_μB": 0, "highest_filled_orbital": {"eV": 1.5, "percent_on_the_guest": 49}, "lowest_empty_orbital": {"eV": 9.19, "percent_on_the_guest": 1}}}}, "HSE06": {"moments_and_shares": "Hirshfeld's and Voronoi's, in our DFT code", "nearest_atoms_of_the_replaced_atom_Å": {"Be": [1.64, 1.64, 1.64, 1.65]}, "by_charge": {"+4": {"nearest_atoms_Å": {"O": [1.41], "Be": [1.65, 2.37]}, "guest_off_its_site_Å": 1.61, "largest_move_of_a_host_atom_Å": 1.06, "the_cell's_moment_μB": 1, "moment_on_the_guest_μB": 0.55, "highest_filled_orbital": {"eV": -0.09, "percent_on_the_guest": 35}, "lowest_empty_orbital": {"eV": 3.37, "percent_on_the_guest": 52}}, "+3": {"nearest_atoms_Å": {"Be": [1.71, 2.15, 2.4]}, "guest_off_its_site_Å": 1.27, "largest_move_of_a_host_atom_Å": 0.94, "the_cell's_moment_μB": 2, "moment_on_the_guest_μB": 1.18, "highest_filled_orbital": {"eV": 0.21, "percent_on_the_guest": 44}, "lowest_empty_orbital": {"eV": 3.65, "percent_on_the_guest": 52}}, "+2": {"nearest_atoms_Å": {"O": [1.43], "Be": [1.65, 1.67, 2.41]}, "guest_off_its_site_Å": 0.72, "largest_move_of_a_host_atom_Å": 0.57, "the_cell's_moment_μB": 1, "moment_on_the_guest_μB": 0.69, "highest_filled_orbital": {"eV": 0.01, "percent_on_the_guest": 45}, "lowest_empty_orbital": {"eV": 4.1, "percent_on_the_guest": 65}}, "+1": {"nearest_atoms_Å": {"Be": [1.7, 1.73, 2.01, 2.02]}, "guest_off_its_site_Å": 0.19, "largest_move_of_a_host_atom_Å": 0.26, "the_cell's_moment_μB": 2, "moment_on_the_guest_μB": 1.37, "highest_filled_orbital": {"eV": -0.11, "percent_on_the_guest": 32}, "lowest_empty_orbital": {"eV": 2.88, "percent_on_the_guest": 62}}, "0": {"nearest_atoms_Å": {"Be": [1.65, 1.65, 1.66, 1.93]}, "guest_off_its_site_Å": 0.13, "largest_move_of_a_host_atom_Å": 0.15, "the_cell's_moment_μB": 1, "moment_on_the_guest_μB": 0.65, "highest_filled_orbital": {"eV": 0.68, "percent_on_the_guest": 48}, "lowest_empty_orbital": {"eV": 3.7, "percent_on_the_guest": 59}}, "-1": {"nearest_atoms_Å": {"Be": [1.59, 1.59, 1.59, 1.6]}, "guest_off_its_site_Å": 0.01, "largest_move_of_a_host_atom_Å": 0.06, "the_cell's_moment_μB": 0, "highest_filled_orbital": {"eV": 1.54, "percent_on_the_guest": 53}, "lowest_empty_orbital": {"eV": 10.2, "percent_on_the_guest": 0}}}}, "DD-RSH-CAM": {"moments_and_shares": "Hirshfeld's and Voronoi's, in our DFT code", "nearest_atoms_of_the_replaced_atom_Å": {"Be": [1.64, 1.64, 1.64, 1.65]}, "by_charge": {"+5": {"nearest_atoms_Å": {"O": [1.41, 1.42], "Be": [2.09]}, "guest_off_its_site_Å": 1.7, "largest_move_of_a_host_atom_Å": 1.89, "the_cell's_moment_μB": 0, "highest_filled_orbital": {"eV": 0.18, "percent_on_the_guest": 34}, "lowest_empty_orbital": {"eV": 10.0, "percent_on_the_guest": 10}}, "+4": {"nearest_atoms_Å": {"O": [1.37], "Be": [1.66, 2.37]}, "guest_off_its_site_Å": 1.64, "largest_move_of_a_host_atom_Å": 1.06, "the_cell's_moment_μB": 1, "moment_on_the_guest_μB": 0.58, "highest_filled_orbital": {"eV": -0.04, "percent_on_the_guest": 35}, "lowest_empty_orbital": {"eV": 6.28, "percent_on_the_guest": 53}}, "+3": {"nearest_atoms_Å": {"O": [2.41], "Be": [1.71, 2.14]}, "largest_move_of_a_host_atom_Å": 0.93, "the_cell's_moment_μB": 2, "highest_filled_orbital": {"eV": 0.02, "percent_on_the_guest": 42}, "lowest_empty_orbital": {"eV": 6.36, "percent_on_the_guest": 52}}, "+2": {"nearest_atoms_Å": {"O": [1.42, 2.43], "Be": [1.63, 1.67]}, "guest_off_its_site_Å": 0.74, "largest_move_of_a_host_atom_Å": 0.56, "the_cell's_moment_μB": 1, "moment_on_the_guest_μB": 0.72, "highest_filled_orbital": {"eV": 0.15, "percent_on_the_guest": 41}, "lowest_empty_orbital": {"eV": 6.96, "percent_on_the_guest": 64}}, "+1": {"nearest_atoms_Å": {"Be": [1.71, 1.71, 2.07, 2.08]}, "guest_off_its_site_Å": 0.22, "largest_move_of_a_host_atom_Å": 0.3, "the_cell's_moment_μB": 2, "moment_on_the_guest_μB": 1.46, "highest_filled_orbital": {"eV": -0.06, "percent_on_the_guest": 37}, "lowest_empty_orbital": {"eV": 5.67, "percent_on_the_guest": 62}}, "0": {"nearest_atoms_Å": {"Be": [1.65, 1.65, 1.65, 1.98]}, "guest_off_its_site_Å": 0.15, "largest_move_of_a_host_atom_Å": 0.18, "the_cell's_moment_μB": 1, "moment_on_the_guest_μB": 0.68, "highest_filled_orbital": {"eV": 0.8, "percent_on_the_guest": 50}, "lowest_empty_orbital": {"eV": 6.45, "percent_on_the_guest": 58}}, "-1": {"nearest_atoms_Å": {"Be": [1.6, 1.6, 1.6, 1.61]}, "guest_off_its_site_Å": 0.01, "largest_move_of_a_host_atom_Å": 0.06, "the_cell's_moment_μB": 0, "highest_filled_orbital": {"eV": 1.77, "percent_on_the_guest": 54}, "lowest_empty_orbital": {"eV": 12.36, "percent_on_the_guest": 0}}}}}, "structure": {"host": {"relaxed_in": "r²SCAN", "relaxed_by": "our DFT code", "cell": {"a": 2.691, "c": 4.371}, "sites": [["Be", "2b", "1/3", "2/3", 0], ["O", "2b", "1/3", "2/3", 0.3777]], "starting_structure": "a measured one from the Crystallography Open Database"}, "defect_in_r²SCAN": {"supercell_vectors_Å": [[6.727, 6.991, 0.0], [-2.691, 9.321, 0.0], [4.036, 2.33, 8.741]], "the_16_nearest_atoms_from_the_guest_by_charge_Å": {"+4": [["O", 0.42, 0.12, 1.24], ["O", 0.48, -1.19, -0.66], ["Be", 0.82, 0.21, -1.43], ["Be", -0.97, 1.07, 1.87], ["Be", -0.94, -2.18, -0.34], ["Be", -2.44, 0.06, -0.27], ["Be", 0.54, -1.52, 1.88], ["O", 2.01, 1.06, -1.05], ["O", -2.2, 0.22, 1.26], ["O", -0.84, -2.14, 1.28], ["O", -2.17, -1.32, -0.92], ["Be", 2.01, 1.06, 1.79], ["O", -0.82, 2.53, 1.23], ["Be", 1.99, -2.14, -0.31], ["O", 0.53, 0.24, -2.92], ["Be", -0.8, 2.91, -0.29]], "+3": [["O", 0.52, -0.3, 1.15], ["Be", 0.95, -0.56, -1.31], ["Be", -0.88, 0.5, 1.91], ["Be", -0.63, 2.23, -0.28], ["Be", -2.26, -0.57, -0.28], ["O", 2.15, 0.39, -1.04], ["O", 0.73, -2.07, -1.04], ["O", -0.69, 1.98, 1.28], ["O", -2.06, -0.4, 1.27], ["Be", 2.17, 0.46, 1.79], ["Be", 2.07, 1.93, -0.43], ["Be", -0.65, -2.76, -0.43], ["Be", 0.68, -2.14, 1.8], ["O", 0.7, 2.67, -0.94], ["O", -1.98, -1.95, -0.94], ["O", 0.7, -0.41, -2.95]], "+2": [["O", 0.72, -0.42, -1.22], ["Be", -0.66, 0.39, -1.47], ["Be", 1.12, -0.65, 1.06], ["Be", -1.99, -0.68, 1.05], ["Be", -0.4, 2.07, 1.04], ["O", 2.38, 0.25, 0.51], ["O", 0.97, -2.19, 0.52], ["Be", 2.36, 0.32, -1.09], ["Be", 0.9, -2.2, -1.09], ["O", -1.86, -0.53, -1.8], ["O", -0.47, 1.88, -1.81], ["O", -1.75, -2.08, 0.43], ["O", 0.94, 2.56, 0.43], ["O", 0.94, -0.55, 2.63], ["Be", -1.79, -2.08, -1.23], ["Be", 0.91, 2.6, -1.23]], "+1": [["Be", 0.15, 0.08, -1.69], ["Be", -1.36, -0.78, 0.76], ["Be", 0.1, 1.82, 0.74], ["Be", 1.64, -0.84, 0.74], ["O", -1.23, -0.72, -2.07], ["O", -2.59, 0.05, 0.14], ["O", -1.25, -2.27, 0.14], ["O", 0.12, 1.63, -2.1], ["O", 1.48, -0.73, -2.1], ["O", -1.23, 2.39, 0.13], ["O", 1.46, -2.27, 0.13], ["O", -1.26, -0.73, 2.35], ["O", 1.44, 2.38, 0.13], ["O", 2.8, 0.05, 0.13], ["O", 0.1, 1.62, 2.31], ["O", 1.46, -0.73, 2.31]], "0": [["Be", -1.38, -0.8, 0.41], ["Be", 0.0, 1.59, 0.4], ["Be", 1.39, -0.8, 0.39], ["Be", 0.02, -0.01, -1.86], ["Be", 0.0, 0.0, 2.58], ["O", 1.36, -0.78, 2.07], ["O", 0.01, 1.56, 2.08], ["O", -1.35, -0.79, 2.08], ["O", -2.72, 0.0, -0.12], ["O", -1.35, 2.36, -0.12], ["O", -1.36, -2.36, -0.12], ["O", 1.37, 2.36, -0.12], ["O", 1.37, -2.36, -0.12], ["O", 2.73, -0.01, -0.12], ["O", -1.34, -0.78, -2.3], ["O", 0.01, 1.55, -2.3]], "-1": [["Be", 0.0, 1.51, 0.51], ["Be", 1.31, -0.76, 0.51], ["Be", -1.31, -0.76, 0.51], ["Be", 0.0, 0.0, -1.61], ["Be", 0.0, 0.0, 2.65], ["O", 0.0, 1.58, 2.2], ["O", 1.37, -0.79, 2.2], ["O", -1.37, -0.79, 2.2], ["O", -2.72, 0.0, -0.02], ["O", 1.36, -2.35, -0.02], ["O", -1.35, 2.36, -0.02], ["O", -1.36, -2.35, -0.02], ["O", 0.0, 1.57, -2.23], ["O", 1.36, 2.36, -0.02], ["O", 2.73, 0.0, -0.02], ["O", -1.36, -0.79, -2.23]]}}}, "notes": {"on all the methods": ["Charges from +5 to −1 were calculated, in a supercell of 104 atoms whose images lie 9.7 Å apart. There, at one mean-value k-point, away from Γ, VASP relaxed 114 defect structures with PBEsol, and then, with r²SCAN, the best at each charge that the defect held. A relaxation stops, often at its first step in the second functional, once it is predicted to gain under 4 meV more in the first or 8 meV in the second (16 after its first step), and that gain is counted. One that runs out of steps may have up to 50 meV left. The size correction (after Kumagai and Oba) uses a static permittivity of 6.7 to 7.5 by axis. Of the structures in PBEsol, 60 began from random distortions, at charges of +5, +4, +3, +2, +1, 0 and −1, and 37 of these came to no usable end. Where PBEsol left other forms near the best there, the lowest few were relaxed in r²SCAN too. Last, ten in PBEsol began from the best structure of a nearby charge. That stage, with its finds carried to nearby charges, lowered the first supercell's own state by 0.31 eV at +2. Since the first supercell's size can decide between close structures, two more of them, at charges of +3 and +1, were relaxed in r²SCAN in a larger one too. No clearly lower state came of that.", "Only the nearest neighbours are listed, so longer bonds may be left out.", "Every value leaves out spin–orbit coupling, which in r²SCAN hardly changes the host's gap.", "The host was relaxed with its symmetry kept. On a coarser k-mesh that both codes took, VASP's gap with the supercell's PAW files differs from our DFT code's in HSE06 by +0.000 eV (+0.0%), and in DD-RSH-CAM by −0.006 eV (−0.1%).", "DD-RSH-CAM's share of exact exchange comes from the electronic permittivity in r²SCAN, and wasn't made self-consistent. Fitted to the screening in the random-phase approximation on r²SCAN's bands, its inverse range is 1.55 Å⁻¹.", "The search can still miss a lower structure. In 91 settled defects of a random sample, twelve further random starting structures at each charge that they held lowered the least energy at some Fermi level by over 0.1 eV in 11, in r²SCAN's first supercell. The median of those falls was 0.4 eV (17% of the gap), and the largest 1.9 eV. Counting unstable charges too, 27 of 424 states fell by over 0.1 eV. This record's values include no such further random structures.", "At a charge of +2, the stage with random starts replaced the search's earlier state, for a gain of under 0.5 eV. That earlier state didn't go on to any larger supercell or hybrid, where it could be the lower. ", "To scale any error here, 0.1 eV is 1% of this crystal's gap in HSE06. The tests and other runs of ours that the methods' notes cite mostly used earlier builds of the programs."], "on r²SCAN": ["Aligned by the mean electrostatic potential, HSE06's valence-band top lies 0.89 eV below r²SCAN's, and its conduction-band bottom 0.10 eV above r²SCAN's, whose gap is 8.57 eV with the supercell's settings. Unless it is said below, a deep level stays put while those edges move, so its depth changes by that edge's shift.", "With r²SCAN, VASP also relaxed the states that are stable or nearly so in a larger supercell, of 224 atoms whose images lie 12.5 Å apart, and corrected them likewise. That changed their energies by −0.38 eV at +5, −0.36 eV at +4, −0.17 eV at +3, −0.06 eV at +2, −0.03 eV at +1, −0.01 eV at 0 and −0.03 eV at −1. The results include those changes, while the structures and the relaxation that follows a capture are the first cell's. Any other charge takes the change of the nearest one that was repeated. Counting from the valence-band top, the first cell alone gave (+3/+2) at 0.37 eV; (+2/+1) at 0.84 eV; (+1/0) at 1.41 eV; (0/−1) at 2.86 eV. A still larger cell might move (+4/+3) and (+3/+2) by up to as much again, either way.", "At a charge of −1, it has 4 Be at 1.60 Å, where O had 4 Be at 1.64 Å. At a charge of 0, with one unpaired electron and 63% of the atoms' spin on one N, it has 4 Be at 1.64 to 1.86 Å, where O had 4 Be at 1.64 Å. At a charge of +1, with two unpaired electrons and 67% of the atoms' spin on one N, it has 4 Be at 1.70 to 1.99 Å, where O had 4 Be at 1.64 Å. At a charge of +2, with one unpaired electron and 72% of the atoms' spin on one N, it has 1 O at 1.48 Å and 2 Be at 1.67 Å, where O had 4 Be at 1.64 Å (of which 2 Be are now 2.35 Å away), and lies 0.7 Å off the site. At a charge of +3, with two unpaired electrons and 63% of the atoms' spin on one N, it has 1 O at 1.30 Å and 1 Be at 1.71 Å, where O had 4 Be at 1.64 Å (of which 3 Be are now 2.34 to 3.30 Å away), and lies 1.2 Å off the site, and one Be atom has moved 0.9 Å off its site.", "Of that relaxation, 0.42 eV is the correction for the cell's size, mostly for the ions' polarisation beyond it. The motion and its forces are only those within the cell. That makes the band 0.94 eV wide at half its height in the cold, and 0.95 eV at 300 K. The two states' parabolas cross 4.7 eV up, which is the classical barrier to capture without light. Any error in HSE06's gap passes into these energies. Stiff modes rule the phonons' mean energy, so the Huang–Rhys factor is a lower bound. In our tests of an earlier version of this method in GaN, emission peaks were 0.15 to 0.9 eV too low, or 4 to 26% of its gap.", "That near the valence-band top, and at so high a charge, (+4/+3) may not lie in the gap at all, given the error of the correction for the cell's size.", "N₂ and O₂ are taken as no richer than at 1000 K and 1 bar, and all else is at 0 K. With the Fermi level less than 0.03 eV above the valence-band top, or less than 3.96 eV below the conduction-band bottom, its energy is below zero, so it would form until it had pushed the Fermi level back.", "The size correction reaches 6.3 eV in the first supercell, so the energy at a charge of +5, +4 and +3 is less sure. The level (+4/+3) lies inside r²SCAN's own valence band, and would leave the gap if it moved with that edge to HSE06's. The level (+3/+2) lies inside r²SCAN's own valence band, and would leave the gap if it moved with that edge to HSE06's. The level (+2/+1) lies inside r²SCAN's own valence band, and would leave the gap if it moved with that edge to HSE06's. By this method, the last hole at a charge of +4 and +3 is bound hardly more deeply, if at all, than one that traps itself in the perfect crystal, which gains 0.62 eV with its self-interaction avoided. So it may belong or pass to the host, and those charges may not be stable. Its structure at a charge of +4 isn't described here, and may differ by bonds that are broken or made. HSE06 often makes so wide a gap too narrow, by a few tenths of an eV or, in the widest, by over 2 eV, so levels may lie further from one edge or both than is given, and one just inside the true gap may be missed. The edges' error also passes into the formation energies of charged states, and of those with a shallow or localised carrier.", "The chemical potentials rest on energies at 0 K in r²SCAN, by our DFT code, of the elements, the host and any competing phases, each relaxed within its symmetry and searched for lower magnetic states in small cells. Those phases were picked from lists of known and predicted crystals by earlier calculations and learned potentials' estimates, so one may have been missed. Unmeasured cells that seem to be only the host with a little of the guest weren't counted."], "on HSE06": ["Our DFT code then relaxed the perfect cell and seven of the defect's structures in HSE06, on the same lattice. The perfect cell's atoms hardly moved. The valence-band top and the gap of 9.56 eV are HSE06's by our DFT code for the crystal's own cell, whose atoms were relaxed likewise, but on a k-mesh and with its symmetry kept. That hardly changed the gap.", "At each structure's end our DFT code searched for a lower electronic state, with the net spin free. The atoms were held in that search, so it can miss a state that is lower only once they have moved. For the states that count it found none more than 0.03 eV lower.", "With r²SCAN, VASP also relaxed the states that are stable or nearly so in a larger supercell, of 224 atoms whose images lie 12.5 Å apart, and corrected them likewise. That changed their energies by −0.38 eV at +5, −0.36 eV at +4, −0.17 eV at +3, −0.06 eV at +2, −0.03 eV at +1, −0.01 eV at 0 and −0.03 eV at −1. HSE06 wasn't run in that cell, and its energies at those charges are given the same changes. A still larger cell might move a level by up to as much again, either way. Any other charge takes the change of the nearest one that was repeated.", "As the Fermi level rises through the gap, the defect's charge goes from +4 to +3, then +2, then +1, then 0, then −1. (+4/+3) lies 0.21 eV above the valence-band top and 9.35 eV below the conduction-band bottom. (+3/+2) lies 0.46 eV above the valence-band top and 9.10 eV below the conduction-band bottom. (+2/+1) lies 1.05 eV above the valence-band top and 8.52 eV below the conduction-band bottom. (+1/0) lies 1.27 eV above the valence-band top and 8.29 eV below the conduction-band bottom. (0/−1) lies 2.68 eV above the valence-band top and 6.88 eV below the conduction-band bottom.", "Counting from the valence-band top, the study from r²SCAN's energies, in the same gap, has (+4/+3) at 0.09 eV; (+3/+2) at 0.49 eV; (+2/+1) at 0.86 eV; (+1/0) at 1.43 eV; (0/−1) at 2.84 eV.", "At a charge of −1, it has 4 Be at 1.60 Å, where O had 4 Be at 1.64 Å. At a charge of 0, with one unpaired electron and 65% of the atoms' spin on one N, it has 4 Be at 1.65 to 1.93 Å, where O had 4 Be at 1.64 Å. At a charge of +1, with two unpaired electrons and 69% of the atoms' spin on one N, it has 4 Be at 1.70 to 2.02 Å, where O had 4 Be at 1.64 Å. At a charge of +2, with one unpaired electron and 69% of the atoms' spin on one N, it has 1 O at 1.43 Å and 2 Be at 1.66 Å, where O had 4 Be at 1.64 Å (of which 2 Be are now 2.41 Å away), and lies 0.7 Å off the site.", "At a charge of +5 it can rearrange, but the best such structure that was found misses being stable by 0.03 eV where it comes nearest: it has 3 O at 1.39 to 1.43 Å, where O had 4 Be at 1.64 Å (of which 4 Be are now 2.12 to 3.25 Å away), and lies 1.7 Å off the site, and one Be atom has moved 1.9 Å away from the defect's site.", "The defect's own relaxation in HSE06 gained 0.06 eV at +5, 0.05 eV at +4, 0.04 eV at +3, 0.03 eV at +2, 0.02 eV at +1, 0.02 eV at 0 and 0.00 eV at −1.", "At a charge of 0 the defect can capture an electron from the conduction-band bottom, which frees 6.88 eV. The atoms then move, by 1.0 amu^½ Å in mass-weighted distance, and give 1.71 eV to phonons, so the emission peaks at 5.18 eV. Of that relaxation, 0.43 eV is the correction for the cell's size, mostly for the ions' polarisation beyond it. The motion and its forces are only those within the cell. By the forces that set off that motion, the phonons' mean energy is 104 meV, and so the Huang–Rhys factor is 16. That makes the band 0.99 eV wide at half its height in the cold, and 1.01 eV at 300 K. The two states' parabolas cross 3.9 eV up, which is the classical barrier to capture without light. Any error in HSE06's gap passes into these energies. Stiff modes rule the phonons' mean energy, so the Huang–Rhys factor is a lower bound. This hybrid's light, as it's calculated here, wasn't checked against measurement.", "That near the valence-band top, and at so high a charge, (+4/+3) may not lie in the gap at all, given the error of the correction for the cell's size.", "The charge +1 is stable by only 0.11 eV, which is within this method's error, so it may not be stable at all. In the study in r²SCAN, the last hole at a charge of +4 and +3 is bound hardly more deeply, if at all, than one that traps itself in the perfect crystal, which gains 0.62 eV with its self-interaction avoided. So it may belong or pass to the host, and those charges may not be stable. HSE06 often makes so wide a gap too narrow, by a few tenths of an eV or, in the widest, by over 2 eV, so levels may lie further from one edge or both than is given, and one just inside the true gap may be missed.", "The search can miss holes that are trapped on separate anions, and the hybrid was given a further start for them only where its notes say so, on one choice of atoms. So a state with several holes may lie lower than any here, by some tenths of an eV or more, which would move or add levels on the valence band's side."], "on DD-RSH-CAM": ["Our DFT code then relaxed the perfect cell and seven of the defect's structures in DD-RSH-CAM, on the same lattice. The perfect cell's atoms hardly moved. The valence-band top and the gap of 11.66 eV are DD-RSH-CAM's by our DFT code for the crystal's own cell, whose atoms were relaxed likewise, but on a k-mesh and with its symmetry kept. That narrowed the gap by 0.01 eV. DD-RSH-CAM's share of exact exchange falls from 100% at short range to 34% at long range, which is the inverse of the crystal's electronic permittivity, and is half way between at 0.3 Å.", "At each structure's end our DFT code searched for a lower electronic state, with the net spin free. The atoms were held in that search, so it can miss a state that is lower only once they have moved. For the states that count it found none more than 0.03 eV lower.", "With r²SCAN, VASP also relaxed the states that are stable or nearly so in a larger supercell, of 224 atoms whose images lie 12.5 Å apart, and corrected them likewise. That changed their energies by −0.38 eV at +5, −0.36 eV at +4, −0.17 eV at +3, −0.06 eV at +2, −0.03 eV at +1, −0.01 eV at 0 and −0.03 eV at −1. DD-RSH-CAM wasn't run in that cell, and its energies at those charges are given the same changes. A still larger cell might move a level by up to as much again, either way. Any other charge takes the change of the nearest one that was repeated.", "As the Fermi level rises through the gap, the defect's charge goes from +5 to +4, then +3, then +2, then +1, then 0, then −1. (+5/+4) lies 1.15 eV above the valence-band top and 10.51 eV below the conduction-band bottom. (+4/+3) lies 1.56 eV above the valence-band top and 10.10 eV below the conduction-band bottom. (+3/+2) lies 1.99 eV above the valence-band top and 9.67 eV below the conduction-band bottom. (+2/+1) lies 2.51 eV above the valence-band top and 9.15 eV below the conduction-band bottom. (+1/0) lies 2.82 eV above the valence-band top and 8.84 eV below the conduction-band bottom. (0/−1) lies 4.23 eV above the valence-band top and 7.43 eV below the conduction-band bottom.", "Counting from the valence-band top, the study from r²SCAN's energies, in HSE06's gap of 9.6 eV, has (+4/+3) at 0.09 eV; (+3/+2) at 0.49 eV; (+2/+1) at 0.86 eV; (+1/0) at 1.43 eV; (0/−1) at 2.84 eV.", "At a charge of −1, it has 4 Be at 1.60 Å, where O had 4 Be at 1.64 Å. At a charge of 0, with one unpaired electron and 67% of the atoms' spin on one N, it has 4 Be at 1.65 to 1.98 Å, where O had 4 Be at 1.64 Å. At a charge of +1, with two unpaired electrons and 73% of the atoms' spin on one N, it has 4 Be at 1.71 to 2.08 Å, where O had 4 Be at 1.64 Å. At a charge of +2, with one unpaired electron and 72% of the atoms' spin on one N, it has 1 O at 1.42 Å and 2 Be at 1.63 to 1.67 Å, where O had 4 Be at 1.64 Å (of which 2 Be are now 2.45 Å away), and lies 0.7 Å off the site.", "The defect's own relaxation in DD-RSH-CAM gained 0.19 eV at +5, 0.14 eV at +4, 0.13 eV at +3, 0.07 eV at +2, 0.08 eV at +1, 0.05 eV at 0 and 0.01 eV at −1.", "At a charge of 0 the defect can capture an electron from the conduction-band bottom, which frees 7.43 eV. The atoms then move, by 1.1 amu^½ Å in mass-weighted distance, and give 1.87 eV to phonons, so the emission peaks at 5.57 eV. Of that relaxation, 0.44 eV is the correction for the cell's size, mostly for the ions' polarisation beyond it. The motion and its forces are only those within the cell. By the forces that set off that motion, the phonons' mean energy is 102 meV, and so the Huang–Rhys factor is 18. That makes the band 1.03 eV wide at half its height in the cold, and 1.05 eV at 300 K. The two states' parabolas cross 4.2 eV up, which is the classical barrier to capture without light. Any error in DD-RSH-CAM's gap passes into these energies. Stiff modes rule the phonons' mean energy, so the Huang–Rhys factor is a lower bound. This hybrid's light, as it's calculated here, wasn't checked against measurement.", "At a charge of +5 the correction for the cell's size is 6.2 eV. It takes the charge as a point, and hasn't been tested here at so high a charge, so what rests on that state is less sure than usual.", "In the study in r²SCAN, the last hole at a charge of +5, +4 and +3 is bound hardly more deeply, if at all, than one that traps itself in the perfect crystal, which gains 0.62 eV with its self-interaction avoided. So it may belong or pass to the host, and those charges may not be stable. In our tests on oxides of Zn, Cd or main-group metals, DD-RSH-CAM's gap was usually wider than the measured one, in nine of them by 0.7 eV on average. So this gap may be too wide, and levels may lie nearer one edge or both than is given.", "The search can miss holes that are trapped on separate anions, and the hybrid was given a further start for them only where its notes say so, on one choice of atoms. So a state with several holes may lie lower than any here, by some tenths of an eV or more, which would move or add levels on the valence band's side.", "No charge more positive than +5 was calculated, though it may reach one, so a level may be missing, and the formation energy too high."]}, "run_times": ["HSE06 single point, with a search for lower states, in our DFT code, 2 runs (104 atoms): 114 to 123 s each on 8 vCPUs (AMD EPYC, Intel Xeon).", "HSE06 relaxation, with a search for lower states, in our DFT code, 8 runs (104 atoms): 90 to 1,043 s each on 8 vCPUs (AMD EPYC, Intel Xeon).", "HSE06 band edges of the host in our DFT code, 2 runs (4 atoms): 5 to 6 s each on 16 vCPUs (AMD EPYC).", "HSE06 relaxation of the host's own cell in our DFT code (4 atoms): 7 s on 8 vCPUs (AMD EPYC).", "DD-RSH-CAM single point, with a search for lower states, in our DFT code, 2 runs (104 atoms): 181 to 230 s each on 8 vCPUs (AMD EPYC, Intel Xeon).", "DD-RSH-CAM relaxation, with a search for lower states, in our DFT code, 8 runs (104 atoms): 180 to 2,145 s each on 8 vCPUs (AMD EPYC, Intel Xeon).", "DD-RSH-CAM band edges of the host in our DFT code (4 atoms): 6 s on 16 vCPUs (AMD EPYC).", "DD-RSH-CAM relaxation of the host's own cell in our DFT code (4 atoms): 14 s on 8 vCPUs (AMD EPYC).", "DD-RSH-CAM band edges of the host in our DFT code (4 atoms): 28 s on 8 vCPUs (Intel Xeon).", "HSE06 single point of a reference in our DFT code, 2 runs (2 atoms): 6 to 10 s each on 8 vCPUs (AMD EPYC).", "r²SCAN single point, with a search for lower states, in our DFT code, 7 runs (104 atoms): 50 to 165 s each on 8 vCPUs (Intel Xeon).", "r²SCAN single point of a reference in our DFT code, 2 runs (2 atoms): 3 to 9 s each on 8 vCPUs (AMD EPYC).", "G₀W₀ of the host in our DFT code (4 atoms): 12 s on 16 vCPUs (Intel Xeon).", "G₀W₀ of a doped supercell in our DFT code (104 atoms): 42 s on 16 vCPUs (AMD EPYC)."]}